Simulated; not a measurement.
{"formula": "La3IrAu", "space_group": "Pnma", "property": "Mössbauer parameters", "of": {"nucleus": "193Ir"}, "method": {"name": "r²SCAN", "program": "dft", "known_error": "These runs use's own PAW data, which differ from the ground state's."}, "notes": ["Spin–orbit coupling is left out, which can move the gradients at and beside Ir and Au. In our tests it moved some heavy elements' by next to nothing, and Bi's in Bi₂Se₃ by over half."], "structure": {"cell": {"a": 9.039, "b": 4.274, "c": 15.368}, "sites": [["La", "4c", 0.0134, 0.25, 0.1048], ["La", "4c", 0.1699, 0.25, 0.7053], ["La", "4c", 0.354, 0.25, 0.9531], ["Ir", "4c", 0.2943, 0.25, 0.5418], ["Au", "4c", 0.1206, 0.25, 0.3013]], "relaxed_in": "r²SCAN", "starting_structure": "a guess, made by putting other elements into another crystal's structure, and relaxing or resizing it with learned potentials"}, "values": {"sites": {"Ir": {"isomer_shift_mm_per_s": 3.58, "quadrupole_splitting_mm_per_s": -2.3, "Vzz_1e21_V_per_m2": -14.9, "asymmetry": 0.09, "Vzz_axis": "at 74° to its shortest bond (to La)"}}}, "ground_state": {"method": "r²SCAN", "program": "dft", "energy_above_hull_meV_per_atom": 8, "magnetic_order": "none"}, "notes_on_the_results": {"notes": ["The parameters are for atoms at rest. Velocities are for the γ ray of 73 keV. The splitting has the sign of eQVzz, for the ground level's tabulated quadrupole moment Q of +751 mb (Stone, IAEA, INDC(NDS)-0833, 2021).", "By Löwdin's projections in the DFT code, Ir's d orbitals hold 8.08 electrons, and dxy + dx²−y² − (dxz + dyz)/2 − dz² is −0.01, with z along the axis of Vzz. These counts move charge from anions to cations, so they compare only between sites with like neighbours, and to about 0.03 electron. A positive imbalance makes Vzz more positive, but uneven p orbitals, which aren't counted, often outweigh it.", "The isomer shift is against Ir metal, from the density at the nucleus by a straight line that is fitted to the measured shifts of 7 sites. So few sites make the known error itself unsure, and five of them are complex ions, which we calculated in salts of our own choice."]}, "run_times": {"this_property": ["r²SCAN single point with electric field gradients (20 atoms, 300 k-points): 3.6 min on 4 vCPUs (Intel Xeon).", "r²SCAN single point with electric field gradients on a coarser k-mesh as a check (20 atoms, 144 k-points): 81 s on 4 vCPUs (Intel Xeon).", "r²SCAN single point (20 atoms, 144 k-points): 22 s on 16 vCPUs (AMD EPYC).", "Together these used 26 vCPU-minutes."]}}